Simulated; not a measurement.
{"formula": "VN", "space_group": "Fm-3m", "property": "relaxed structure and ground state", "method": {"name": "revPBE", "program": "dft", "in_general": "The crystal is relaxed with density functional theory in a plane-wave PAW code, using revPBE, a GGA functional, with spin. DFT starts from a learned potential's guess (PET-MAD or PET-OMat) where that lies near the starting structure, and from the starting structure too where the guess goes far. A few collinear magnetic orders are tried wherever a moment survives, and the relaxation keeps the starting symmetry unless such an order lowers it. All this is at 0 K, for perfectly ordered crystals, without zero-point energy, spin–orbit coupling, a Hubbard U or long-range dispersion forces."}, "values": {"volume_Å3_per_atom": 8.89, "density_g_per_cm3": 6.07, "formation_energy_eV_per_atom": -0.816, "band_gap_eV": 0.0, "magnetic_order": "antiferromagnetic", "net_spin_moment_μB_per_formula_unit": 0.0, "largest_atomic_spin_moment_μB": 0.48}, "structure": {"cell": {"a": 4.143}, "sites": [["V", "4a", 0, 0, 0], ["N", "4b", 0.5, 0.5, 0.5]], "relaxed_in": "revPBE", "starting_structure": "a measured one from the Crystallography Open Database", "before_relaxation": {"space_group": "Fm-3m", "cell": {"a": 4.133}, "sites": [["V", "4a", 0, 0, 0], ["N", "4b", 0.5, 0.5, 0.5]]}}, "measured": ["Measured at an unlisted temperature: a = 4.133 Å (Sharygin et al., Minerals, 2020; COD 1557477). The relaxed volume is 0.7% larger."], "notes_on_the_results": {"notes": ["Relaxed VN: space group Fm-3m, 2 atoms in the primitive cell, 8.89 Å³ per atom, 6.07 g/cm³", "Neighbours: V has 6 N at 2.07 Å and 12 V at 2.93 Å [VN₆ octahedron]. N has 6 V at 2.07 Å.", "Formation energy: −0.816 eV per atom, from bcc V (space group Im-3m) and N₂ molecules.", "Magnetism: antiferromagnetic, with no net moment. Spins are opposed in 2/3 of the V–V pairs at 2.93 Å and in none at 4.14 Å. The spins form alternating (100) layers, 2.1 Å apart. The pairs that N bridges at over 140° are V–N–V at 4.14 Å (180°), all parallel. The moments within atomic spheres, whose radii are about 0.4 of each atom's shortest bond and so grow with it, are V ±0.48 μB. DFT often gives a metal weak moments that the real one lacks, so these may not be real.", "This is the lowest state found from six collinear starts. On the structure relaxed from parallel spins, rougher runs with fewer k-points give the states these energies in meV per V, by the share of V–V pairs that are opposed: this order (2/3 at 2.92 Å and none at 4.13 Å), −3.2; 2/3 at 2.92 Å and 1/3 at 4.13 Å (0.3 μB on V), −1.5; no moments, 0. With each relaxed and with the full k-points, this state lies 5.0 meV per V below the state without moments.", "This order strains the crystal by up to 0.6%, which is averaged out in the structure above.", "Band gap (revPBE): none, so it is a metal. The density of states at the Fermi level, averaged over about 0.1 eV, is 0.86 per eV per atom."]}, "run_times": {"this_calculation": ["revPBE single point, 8 runs: from 1 s (2 atoms, 14×14×14 k-mesh, light settings) to 10 s (4 atoms, 1,372 k-points, spin-polarised, light settings) on 4 vCPUs (Intel Xeon), summing to 40 s.", "revPBE relaxation, 7 runs: from 7 s (2 atoms, 24×24×24 k-mesh, 4 steps) to 27 s (2 atoms, 17×17×17 k-mesh, spin-polarised, 5 steps) on 4 vCPUs (Intel Xeon), summing to 96 s.", "revPBE relaxation (4 atoms, 6,912 k-points, spin-polarised, 6 steps): 16 s on 16 vCPUs (Intel Xeon).", "revPBE single point with band energies (4 atoms, 6,912 k-points, bands at 481 k-points, spin-polarised): 14 s on 4 vCPUs (Intel Xeon).", "Together these used 14 vCPU-minutes."]}}